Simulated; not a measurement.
{"property": "core-level binding energies and their shifts (XPS)", "surface": "hydroxylated α-Al₂O₃(0001), with 15.3 bridging OH per nm²", "species": "N (nitrogen atom), after a reaction on the surface. It has become NH (with H from the slab, bonded to the surface's O). Within the slab 1 O–H bond opened.", "structure_from": "r²SCAN+rVV10 in our DFT code relaxed it, after a search with a learned potential. That search was for the whole adsorbate and met this product on the way, so other products may lie lower, and the barrier to it wasn't calculated. In that functional it lies at -1.92 eV from the clean slab and the free adsorbate.", "series": ["Core levels of the products of the adsorption of single atoms on hydroxylated α-Al₂O₃(0001), with 15.3 bridging OH per nm², changing the element", "Core levels of the products of the adsorption of NHx on hydroxylated α-Al₂O₃(0001), with 15.3 bridging OH per nm², changing the number of H", "Core levels of the products of the adsorption of N on hydroxylated crystalline oxides, changing the oxide", "Core levels of the products of the adsorption of N on hydroxylated Al₂O₃, changing its form and face", "Core levels of the products of the adsorption of N on the metals, nitrides and oxides that meet in selective deposition, changing the surface", "Core levels of the products of the adsorption of N on α-Al₂O₃(0001), changing how the surface is ended"], "slab": "The slab was cut from the bulk crystal, with 4 Al–O₃–Al layers, of which the lowest is held. Each outer Al was replaced by three H. Its back is bare and relaxed. Here its cell has 49 Al, 84 O, 21 H and N in all, on 1.37 nm², which makes 0.73 of the added species per nm².", "definition": "A binding energy is the energy that takes one electron out of that atom's core shell, with the other electrons relaxed and the nuclei held, as in the main line of an X-ray photoelectron spectrum (XPS). It counts from the clean face's vacuum level, with the substrate's own lines held where they are on the clean face, as spectra are aligned in practice. A measured spectrum counts from the sample's Fermi level, and so lies several eV lower, so it's the distances between the lines here, the substrate's included, that compare with one. A shift is this line less the other, so that a positive one is a higher binding energy. Its initial-state part is the change in the depth of the shell's Kohn–Sham level without a hole, and its final-state part is the rest, which is negative where the hole is better screened. Satellites, multiplets and vibrations are left out.", "method": "Plane-wave PAW DFT in VASP 6.6.1, in r²SCAN, HSE06 and PBEsol, all on that one structure, with a cutoff of 450 eV, real-space projectors, Gaussian smearing of 0.05 eV, the Γ point, and the Coulomb kernel cut off across the vacuum. The PAW files are Al_GW, O, H and N_GW. Each energy is the difference of two self-consistent total energies, with and without the hole (ΔSCF). The hole is spherical and has no spin, and the rest of the core is frozen. The runs are spin-polarised, with the total moment held at 1 μB. The electron leaves the slab. Our own classical correction turns the thin slab, with a hole in every cell, into a thick solid with one hole. It treats the hole as a charge in a layered dielectric (after Komsa and Pasquarello, Phys. Rev. Lett. 110, 095505, 2013), whose permittivity is the slab's own answer to a field in r²SCAN. With a hole the bands' fillings are held, with few or no empty bands, so VASP's warnings of too few bands and of their order are expected. The energy is minimised until a step gains under 3 meV, or for at most 21 steps (twice, if those still gain over 30), in PBEsol from the ground state's orbitals, and then in each other functional from the last one's. That aims at the state which grows out of the ground state, though where the hole pulls an empty level down, electrons can drift into it. Charges are Bader's, from critic2, and count the hole's own. They're only a rough guide to a shift, since a hole makes its atom's basin swell, and the border between two atoms of one element moves easily. So a species' gain of Bader electrons overstates what the hole draws from the slab, most of all where its atom is bonded to the surface. A bond here is a distance within about 0.4 Å of the sum of two covalent radii.", "scale": "The calculation gives only differences, so each functional is made to match one measured line of each element, which no shift depends on: N 1s at 405.52 eV in NH3 gas (as given by Jana and Herbert, 2023); O 1s at 539.9 eV in H2O gas (as given by Ozaki et al., 2016); Al 2p3/2 at 72.7 eV from the Fermi level in aluminium (as given by Preobrajenski et al., 2021), with HSE06 made to match r²SCAN on AlCl3 gas instead. ", "known_errors": "Our lab check was on OH, water and small molecules on oxides, half of them on TiO₂. r²SCAN missed 14 measured shifts between two lines of one element in one sample by 0.30 eV on average, or 11% of their mean size (HSE06 by 0.31 eV and PBEsol by 0.29 eV), and by 1.1 at most, and had the right sign in 14 of the 14 of 0.2 eV or more. It missed 4 distances between lines of unlike elements by 0.34 eV on average, or 0.16% (HSE06 by 0.26 eV and PBEsol by 0.53 eV), and by 0.5 at most. That met our own marks. It had no case like this one, with such a species on this sort of substrate, so these values' errors may be larger. The scale of Al is set in a metallic crystal, and carries over to other materials less well. On such scales r²SCAN's binding energies of gases were off from measurements by -0.1 to +0.1 eV for Sn, -1.2 to -0.3 eV for Ti, -1.1 to -0.3 eV for Cr, +0.3 to +0.4 eV for Fe and +0.2 to +0.9 eV for Co (at most 0.3%), and no other element was tested. A distance between such a line and another element's has that error too, and shifts between like compounds should be surer. On the molecules by which we chose the PAW files, r²SCAN's shifts differed on average from those of all-electron PySCF, whose whole core relaxes, by 0.04 eV for N (1%; 8 molecules; 0.02 eV in the final-state part alone), 0.03 eV for O (2%; 8 molecules; 0.05 eV in the final-state part alone) and 0.15 eV for Al (6%; 6 molecules; 0.09 eV in the final-state part alone). In tests on a few insulators and semiconductors, a line moved by 0.03 eV on average and 0.16 at most with the holes twice as far apart, at the same coverage (21 holes, in PBEsol); by 0.03 eV on average and 0.10 at most with a thicker slab (9 holes, in PBEsol); by 0.01 eV on average and 0.08 at most with a finer k-mesh (15 holes, in PBEsol); by 0.03 eV on average and 0.13 at most with a cutoff of 600 eV and exact projectors (9 holes, in r²SCAN). Between our thin slabs of one compound, the distance of the substrate's own lines from each other varies by up to about 0.4 eV (0.7 in SrTiO₃). No shift of a surface species from a free molecule was checked against measurements, and such a one also has the error of the face's vacuum level. The lines are for this coverage, and include the field of the species in the other cells. In three PBEsol tests outside metals, a quarter of the coverage moved a line by 0.14 to 0.37 eV, or 14 to 27% of the species' change to the vacuum level. A line also depends on its structure: bonds 0.02 Å shorter moved one molecule's Hf 4f by 0.22 eV.", "substrate": {"about": "Its own lines are of a hole on one atom near the clean slab's middle, which is only 4 Å under its outermost atoms, moved by their initial-state shifts to the mean of that element's atoms there.", "binding_energy_eV": {"Al 2p3/2": {"r²SCAN": 77.52, "HSE06": 77.42, "PBEsol": 77.28}, "O 1s": {"r²SCAN": 534.24, "HSE06": 534.16, "PBEsol": 534.34}}, "standard_deviation_of_those_atoms'_levels_in_r²SCAN_eV": {"Al": 0.13, "O": 0.04}, "electronic_permittivity_in_the_slab's_middle_in_r²SCAN": 3.2, "change_of_the_vacuum_level_from_the_clean_face's_in_r²SCAN_eV": 0.31}, "lines": [{"line": "N 1s", "atom": "N1", "which_is": "N in NH, bonded to H, and to O of the surface", "atoms_like_it_with_itself": 1, "bond_lengths_ang": {"H": [1.03], "surface O": [1.35]}, "hydrogen_bonds": ["donated to O, 2.19 Å from the H"], "height_over_the_clean_face's_outermost_heavy_atom_ang": 1.3, "rerun": "One of its first runs failed, stalled or didn't settle. So r²SCAN and HSE06 were run again from r²SCAN's own ground state, and those are the values here. PBEsol's correction for the images takes the new dipole too. At first r²SCAN gave 403.73 eV.", "doubt": "Its energy was slow to settle, probably as electrons drifted into a level that the hole pulls down. So every functional's value may include some or all of that transfer, and a measured line may be split, or lie higher. The atom has a moment, so its measured line is split by the hole's spin, and this is only about the mean of those parts.", "binding_energy_eV": {"r²SCAN": 403.72, "HSE06": 403.95, "PBEsol": 403.54}, "shifts": [{"from": "free NH3's N bonded to 3 H", "eV": {"r²SCAN": -1.8, "HSE06": -1.57, "PBEsol": -1.98}, "initial-state_part_in_r²SCAN_eV": 0.75, "final-state_part_in_r²SCAN_eV": -2.55}], "in_r²SCAN": {"bader_charge_without_and_with_the_hole_e": [-0.29, -0.47], "species'_gain_of_bader_electrons_with_the_hole": 0.91, "moment_without_and_with_the_hole_muB": [0.53, 0.2], "correction_for_the_hole's_images_already_included_eV": 2.12}}, {"line": "O 1s", "atom": "O2", "which_is": "surface O bonded to 2 Al, and to N of the species", "atoms_like_it_with_itself": 1, "bond_lengths_ang": {"Al": [1.85, 1.96], "species N": [1.35]}, "hydrogen_bonds": ["accepted from O, 2.20 Å from the H"], "height_over_the_clean_face's_outermost_heavy_atom_ang": 0.0, "binding_energy_eV": {"r²SCAN": 536.6, "HSE06": 536.56, "PBEsol": 536.71}, "shifts": [{"from": "the substrate's own line", "eV": {"r²SCAN": 2.36, "HSE06": 2.4, "PBEsol": 2.37}, "initial-state_part_in_r²SCAN_eV": 1.94, "final-state_part_in_r²SCAN_eV": 0.42}], "in_r²SCAN": {"bader_charge_without_and_with_the_hole_e": [-0.98, -0.58], "moment_without_and_with_the_hole_muB": [0.18, 0.06], "correction_for_the_hole's_images_already_included_eV": 2.19}}], "agreement_of_the_functionals": {"shifts_whose_sign_they_agree_on": 2, "shifts_whose_sign_they_disagree_on": 0, "their_mean_span": "0.22 eV, or 11% of the shifts' mean size"}, "clean_face's_top_atoms'_binding_energies_in_r²SCAN_eV": ["O bonded to H and 2 Al, 0.0 Å deep: 535.89", "O bonded to 4 Al, 2.2 Å deep: 534.48"], "structure": {"about": "In Å, with z along the outward normal. The atoms with lines are numbered, and the rest of the species and the slab's nearest atoms follow.", "cell_ang": [[12.576, 0.0, 0.0], [-6.288, 10.891, 0.0], [0.0, 0.0, 19.0]], "atoms": ["N1 0.00 0.00 0.00", "O2 -0.04 0.13 -1.35", "H 1.01 0.01 0.19", "Al -1.61 0.56 -2.22", "Al 1.17 1.08 -2.56", "O 2.52 0.52 -1.32", "H -0.29 -2.06 -1.23", "H 1.11 2.27 -0.47", "H -2.22 -0.78 -0.47", "O -0.43 1.49 -3.46", "O 0.88 2.54 -1.36", "O -1.27 -0.90 -3.46", "O -2.66 -0.58 -1.30", "O 1.78 -2.12 -1.33", "O 1.55 -0.54 -3.46", "O -1.98 2.09 -1.33", "H 2.16 -2.41 -0.50", "H -1.21 2.69 -1.30", "H 3.26 1.15 -1.27", "O -1.07 -2.62 -1.30", "Al 2.93 -1.00 -2.22", "Al 0.24 -1.54 -4.32", "Al -2.43 -2.06 -2.52"]}, "run_times": ["the ground state of a slab in VASP, in PBEsol and then r²SCAN and then HSE06, with its answer to a field (155 atoms): 2,723 s on 16 vCPUs (AMD EPYC).", "a core hole of a slab in VASP, in PBEsol and then r²SCAN and then HSE06, 2 runs (155 atoms): 1,681 to 1,842 s each on 16 vCPUs (AMD EPYC, Intel Xeon).", "a core hole of a slab in VASP, in r²SCAN and then HSE06 (155 atoms): 2,557 s on 16 vCPUs (AMD EPYC)."]}